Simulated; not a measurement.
{"formula": "NiO2", "space_group": "P-3m1", "property": "point defect", "of": {"defect": "C on O's site"}, "method": {"name": "r²SCAN+rVV10 supercell at one k-point, searched from several starting structures in PBEsol, corrected for its size, and set against HSE06's band edges", "program": "VASP 6.6.1, with our DFT code for the band edges and the permittivity, and pydefect 0.10.1 for the correction", "known_error": "Twenty-four acceptors' levels were 0.26 eV from measured ones on average, and mostly too deep; formation energies were 0.5 eV off for Schottky and Frenkel pairs, nearly all in halides, and a like calculation of neutral oxygen vacancies was 0.8 eV off."}, "notes": ["Charges from 0 to −2 were calculated, in a supercell of 72 atoms whose images lie 9.6 Å apart. There, at one mean-value k-point, away from Γ, VASP relaxed seven defect structures with PBEsol, and then, with r²SCAN+rVV10, the best at each charge that the defect held. A relaxation stops, often at its first step in the second functional, once it is predicted to gain under 4 meV more in the first or 8 meV in the second, and that gain is counted. One that runs out of steps may have up to 50 meV left. The size correction (after Kumagai and Oba) uses a static permittivity of 4.5 to 17.9 by axis.", "The remaining notes are on the crystal's structure and ground state.", "The gap in r²SCAN+rVV10 is typically 20 to 30% too narrow, by our tests."], "caution": "Some of these results are doubtful; see the notes after them.", "values": {"host_band_gap_eV": 2.48, "stable_charges": [0, -1], "further_charges_may_be_stable": true, "transition_levels": [{"charges": "0/-1", "above_valence_band_eV": 1.8, "below_conduction_band_eV": 0.68}], "formation_energy_with_fermi_level_at_valence_band_top_eV": {"0": 9.75, "-1": 11.56, "-2": 14.81}, "formation_energy_with_fermi_level_in_mid_gap_eV": 9.75, "growth_for_these_energies": {"chemical_potentials_from_elements_at_0_K_eV": {"C": -4.47, "O": 0.0}, "in_equilibrium_with": ["the phases into which the crystal would decompose, in its place", "solid Ni₂O₃ (structure by analogy)", "solid NiCO₃ from the Materials Project"]}, "unpaired_electrons": {"0": 0, "-1": 1}, "capture_of_a_carrier": {"charge_before": -1, "captures": "hole", "zero_phonon_line_eV": 1.8, "relaxation_energy_eV": 0.21, "mean_phonon_energy_meV": 62, "huang_rhys_factor": 3.4, "classical_barrier_to_nonradiative_capture_eV": 3.04, "emission_peak_if_radiative_eV": 1.59, "emission_width_at_300_K_eV": 0.29}}, "structure": {"cell": {"a": 2.772, "c": 4.335}, "sites": [["Ni", "1a", 0, 0, 0], ["O", "2d", "1/3", "2/3", 0.2168]], "relaxed_in": "r²SCAN+rVV10", "starting_structure": "a calculated one from the Materials Project"}, "ground_state": {"method": "r²SCAN+rVV10", "program": "our DFT code", "energy_above_hull_meV_per_atom": 19, "magnetic_order": "none"}, "notes_on_the_results": {"notes": ["Aligned by the mean electrostatic potential, HSE06's valence-band top lies 0.80 eV below r²SCAN+rVV10's, and its conduction-band bottom 0.49 eV above r²SCAN+rVV10's, whose gap is 1.19 eV with the supercell's settings. Unless it is said below, a deep level stays put while those edges move, so its depth changes by that edge's shift.", "At a charge of −1, with one unpaired electron and 59% of the atoms' spin on one C and three Ni, it has 3 Ni at 1.85 Å, where O had 3 Ni at 1.86 Å. At a charge of 0, it has 3 Ni at 1.79 Å, where O had 3 Ni at 1.86 Å.", "By these energies the crystal can't form from O₂ at 1000 K and 1 bar (−1.10 eV for O), so, of the growths that its competing phases allow, the one that needs the least of that gas is taken, whether or not it is the best. These energies put the crystal 8 meV per atom above its competing phases of other formulas, which is within the functional's error, so it is taken as level with them, which narrows the chemical potentials' range or fixes them.", "At a charge of −1 the defect can capture a hole from the valence-band top, which frees 1.80 eV. The atoms then move, by 0.8 amu^½ Å in mass-weighted distance, and give 0.21 eV to phonons, so the emission peaks at 1.59 eV. Of that relaxation, 0.04 eV is the correction for the cell's size, mostly for the ions' polarisation beyond it. The motion and its forces are only those within the cell. By the forces that set off that motion, the phonons' mean energy is 62 meV, and so the Huang–Rhys factor is 3.4. That makes the band 0.27 eV wide at half its height in the cold, and 0.29 eV at 300 K. The two states' parabolas cross 3.0 eV up, which is the classical barrier to capture without light. Any error in HSE06's gap passes into these energies. Stiff modes rule the phonons' mean energy, so the Huang–Rhys factor is a lower bound. In our tests in GaN, this method's emission peaks were 0.15 to 0.9 eV too low.", "No run was made at a positive charge, since the search stops where PBEsol shows no level of the defect's own for more holes, so such a state isn't ruled out.", "At a charge of −2, where it isn't stable, the last carriers may be the band's own, which only so small a cell holds near the defect. Only the nearest neighbours are listed, so longer bonds may be left out. The host's Ni may turn high-spin beside a defect, which wasn't sought, so lower states may have been missed. In such a compound of Ni, HSE06's gap may be too wide as well as too narrow, and the levels' depths err with it. The edges' error also passes into the formation energies of charged states, and of those with a shallow or localised carrier."]}, "run_times": {"this_property": ["Our DFT code, r²SCAN single point, 2 runs (3 atoms): 4 s (384 k-points) and 4 s (1,521 k-points) on 4 vCPUs (AMD EPYC).", "Our DFT code, r²SCAN single point with band energies, 3 runs (3 atoms): from 4 s (384 k-points, bands at 256 k-points) to 4 s (756 k-points, bands at 4 k-points) on 4 vCPUs (AMD EPYC), summing to 12 s.", "Our DFT code, HSE06 single point with band energies (3 atoms, 600 k-points, bands at 5 k-points): 29 s on 16 vCPUs (AMD EPYC).", "Our DFT code, r²SCAN DFPT Γ-point phonons, permittivity and Born charges with their ground state (3 atoms, 847 k-points, further k-points of its own for the field's response): 17 s on 4 vCPUs (AMD EPYC).", "pydefect, finite-size charge corrections, 7 runs: 2 to 3 s each on 4 vCPUs (AMD EPYC), summing to 15 s.", "Its runs, timed or not, include those on the perfect crystal, and any on an element, but not those behind its hull of competing phases."]}}